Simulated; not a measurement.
{"formula": "Mn2NiAl3", "space_group": "P4/mmm", "property": "magnetic ground state among collinear orders", "method": {"name": "r²SCAN", "program": "dft", "known_error": "On metals of V to Ni other than oxides and halides in our tests, it told rightly whether a magnet has a net moment or is an antiferromagnet in 82 of 96, made strong magnets' net moments 14% too large on average, and gave moments to 13 of 22 that have no magnetic order. Its competing phases and elements may have used any of our builds. Put on one zero, their energies agreed within 0.13 meV per atom in nine of ten, but about one magnetic run in fifty ended in another state."}, "notes": ["The moments are spins alone, and a site's is that within a sphere whose radius is about 0.4 of its atom's shortest bond.", "A label such as Al2 counts that element's sites, in the structure's order.", "Plain r²SCAN's moments in the antiferromagnetic metals that we tested were about right where the measured ones are large, but 1 to 2 μB too high where those are about 2 μB or less. Plain r²SCAN also gives moments, small or large, to many metals that have no magnetic order.", "r²SCAN's large moments on Mn made several metals' volumes over 5% too large in our tests."], "caution": "Some of these results are doubtful; see the notes after them.", "structure": {"cell": {"a": 2.795, "c": 10.057}, "sites": [["Mn", "2g", 0, 0, 0.3234], ["Ni", "1a", 0, 0, 0], ["Al", "1d", 0.5, 0.5, 0.5], ["Al", "2h", 0.5, 0.5, 0.1484]], "relaxed_in": "r²SCAN", "starting_structure": "a calculated one from the Alexandria database"}, "values": {"magnetic_order": "antiferromagnetic", "kind_of_order_is_decided_in_this_method": true, "net_moment_μB_per_formula_unit": 0.0, "site_moments_μB": {"Mn": [3.08, -3.08], "Al2": [0.06, -0.06]}, "list_of_orders": [{"order": "the ground state's order (spins opposed in none of the Mn–Mn pairs at 2.76 Å, all at 3.60 Å and 4/5 at 6.58 Å)", "energy_meV_per_magnetic_atom": -16.7}, {"order": "spins opposed in none of the Mn–Mn pairs at 2.76 Å, none at 3.60 Å and 1/5 at 6.58 Å", "energy_meV_per_magnetic_atom": -4.2}, {"order": "spins opposed in none of the Mn–Mn pairs at 2.76 Å, all at 3.60 Å and all at 6.58 Å", "energy_meV_per_magnetic_atom": -0.3}, {"order": "parallel spins", "energy_meV_per_magnetic_atom": 0}, {"order": "spins opposed in all of the Mn–Mn pairs at 2.76 Å, none at 3.60 Å and none at 6.58 Å", "energy_meV_per_magnetic_atom": 95}]}, "ground_state": {"method": "r²SCAN", "program": "dft", "energy_above_hull_meV_per_atom": 7}, "notes_on_the_results": {"notes": ["By their coarse meshes of k-points, the list's energies can be several meV off.", "Spins are parallel out to 2.79 Å, and opposed in all of the Mn–Mn pairs at 3.55 Å and in none at 3.95 Å. The spins form (001) layers 3.5 to 6.5 Å apart, two up and two down.", "This is the lowest state found from 13 collinear starts. The list's distances and energies, per Mn, are from rougher runs with fewer k-points, on the structure relaxed from parallel spins. With the two compared states relaxed and with the full k-points, this state lies 22 meV per Mn below parallel spins. The list leaves out further states, from +190 up."]}}